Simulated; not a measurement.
{"formula": "YCu9Sn2", "space_group": "P4/mbm", "property": "Mössbauer parameters", "of": {"nucleus": "119Sn"}, "method": {"name": "r²SCAN", "program": "dft", "known_error": "In our tests its isomer shifts missed 27 measured ones by 0.12 mm/s on average, and its splittings were typically a quarter off, and too large for tin(II)."}, "notes": ["The parameters are for atoms at rest. Velocities are for the γ ray of 23.87 keV. The splitting has the sign of eQVzz, for the excited level's tabulated quadrupole moment Q of −132 mb (Stone, IAEA, INDC(NDS)-0833, 2021).", "The isomer shift is against CaSnO₃ or SnO₂, from the density at the nucleus by a straight line that is fitted to the measured shifts of 27 sites. How well it ranks similar crystals hasn't been tested.", "Spin–orbit coupling is left out, which can move the gradients at and beside Sn. In our tests it moved some heavy elements' by next to nothing, and Bi's in Bi₂Se₃ by over half.", "The remaining notes are on the crystal's structure and ground state.", "r²SCAN puts grey tin, the reference for Sn, about 0.1 eV per atom too far below white tin, the metal (against the real difference in Mehl et al., arXiv:2010.07168). So a metal's formation energy can be about 0.1 eV too high for each Sn atom, as our fit to measured intermetallics also finds, with a wide scatter. That changes its energy above the hull only where elemental Sn is a competing phase."], "structure": {"cell": {"a": 8.365, "c": 4.964}, "sites": [["Y", "2a", 0, 0, 0], ["Cu", "2c", 0, 0.5, 0.5], ["Cu", "8j", 0.0664, 0.203, 0.5], ["Cu", "8k", 0.172, 0.672, 0.246], ["Sn", "4g", 0.3705, 0.8705, 0]], "relaxed_in": "r²SCAN", "starting_structure": "a calculated one from the Alexandria database"}, "values": {"sites": {"Sn": {"isomer_shift_mm_per_s": 1.51, "quadrupole_splitting_mm_per_s": 0.66, "Vzz_1e21_V_per_m2": -7.72, "asymmetry": 0.44, "Vzz_axis": "at right angles to c"}}}, "ground_state": {"method": "r²SCAN", "program": "dft", "energy_above_hull_meV_per_atom": 19, "magnetic_order": "none"}, "notes_on_the_results": {"notes": ["By Löwdin's projections, Sn's valence shell holds 1.46 s and 3.40 p electrons, of which the p orbital along the axis of Vzz holds 1.22 electrons, and the two across it 1.09 each on average. These counts move charge from anions to cations, so they compare only between sites with like neighbours, and to about 0.03 electron. In our tests an imbalance of under 0.2 electron followed the gradient poorly. In a few test crystals an s electron was worth about +3.6 mm/s of shift, and a p electron −0.4."]}, "run_times": {"this_property": ["r²SCAN single point with electric field gradients, 2 runs (24 atoms): 14 s (250 k-points) and 73 s (576 k-points) on 16 vCPUs.", "r²SCAN single point (24 atoms, 250 k-points): 37 s on 16 vCPUs (Intel Xeon).", "Together these used 33 vCPU-minutes."]}}